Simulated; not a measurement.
{"formula": "MgVNi14", "space_group": "P4/mmm", "property": "magnetic ground state among collinear orders", "method": {"name": "r²SCAN", "program": "dft", "known_error": "On metals of V to Ni other than oxides and halides in our tests, it told rightly whether a magnet has a net moment or is an antiferromagnet in 82 of 96, made strong magnets' net moments 14% too large on average, and gave moments to 13 of 22 that have no magnetic order. Its competing phases and elements may have used any of our builds. Put on one zero, their energies agreed within 0.13 meV per atom in nine of ten, but about one magnetic run in fifty ended in another state."}, "notes": ["The moments are spins alone, and a site's is that within a sphere whose radius is about 0.4 of its atom's shortest bond.", "A label such as Ni1 counts that element's sites, in the structure's order.", "Moments that are too large can reverse the polarisation's sign, as they do in iron.", "In our tests r²SCAN made most magnetic metals' net moments too large, a few by over half. A weak moment can be several times too large, and even a large one may not be real."], "caution": "Some of these results are doubtful; see the notes after them.", "structure": {"cell": {"a": 4.98, "c": 7.026}, "sites": [["Mg", "1a", 0, 0, 0], ["V", "1c", 0.5, 0.5, 0], ["Ni", "1b", 0, 0, 0.5], ["Ni", "1d", 0.5, 0.5, 0.5], ["Ni", "2e", 0, 0.5, 0.5], ["Ni", "2f", 0, 0.5, 0], ["Ni", "8r", 0.2539, 0.2539, 0.2559]], "relaxed_in": "r²SCAN", "starting_structure": "a calculated one from the Alexandria database"}, "values": {"magnetic_order": "ferrimagnetic", "kind_of_order_is_decided_in_this_method": true, "net_moment_μB_per_formula_unit": 7.15, "magnetisation_T": 0.48, "site_moments_μB": {"V": -0.59, "Ni1": 0.81, "Ni2": 1.0, "Ni3": 0.76, "Ni4": 0.34, "Ni5": 0.58}, "spin_polarisation_at_fermi_level_percent": -76, "list_of_orders": [{"order": "the ground state's order (spins opposed in all of the Ni5–V pairs at 2.50 Å)", "energy_meV_per_magnetic_atom": 0}, {"order": "no moments", "energy_meV_per_magnetic_atom": 64}]}, "ground_state": {"method": "r²SCAN", "program": "dft", "energy_above_hull_meV_per_atom": 39}, "notes_on_the_results": {"notes": ["By their coarse meshes of k-points, the list's energies can be several meV off.", "The polarisation is averaged over about 0.1 eV, and is negative since it favours the minority spin.", "Spins are parallel out to 2.48 Å, and opposed in all of the Ni5–V pairs at 2.50 Å and in none of the Ni5–Ni5 pairs at 2.53 Å. That leaves out the Ni atoms with smaller moments.", "This is the lowest state found from 72 collinear starts. The list's distances and energies, per magnetic atom, are from rougher runs with fewer k-points, on the structure relaxed from parallel spins. Some spins of a parallel start turned over by themselves, so there is no relaxed parallel state to compare with. The atoms that count as magnetic here are all of the V and 6/7 of the Ni."]}}